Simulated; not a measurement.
{"formula": "Sm2OS2", "space_group": "P2_1/c", "property": "electric field gradients and quadrupole couplings", "method": {"name": "r²SCAN", "program": "our DFT code", "known_error": "In our tests on 74 crystals, 83 quadrupole couplings of various elements lay typically 10% from the measured ones, and within 25% four times in five, though small ones can be far off."}, "notes": ["The gradients are for atoms at rest. Vzz is the tensor's principal value of largest size. A coupling is the size of eQVzz/h, for the isotope's tabulated quadrupole moment Q (Stone, IAEA, INDC(NDS)-0833, 2021). A site's number counts its element's sites in the structure's order.", "Any hyperfine field from the 4f moments of Sm is left out.", "The remaining notes are on the crystal's structure and ground state.", "Sm is calculated as trivalent, with its 4f electrons held in the core, so their moment and levels are left out. Its PAW file is pslibrary's, regenerated with an added f projector that was set by agreement with VASP.", "Sm's empty 4f level may really lie below the conduction band, and narrow the gap.", "The gap in r²SCAN is usually too narrow, unless a real 4f level lies inside it."], "caution": "Some of these results are doubtful; see the notes after them.", "values": {"sites": {"Sm1": {"Vzz_1e21_V_per_m2": null}, "Sm2": {"Vzz_1e21_V_per_m2": null}, "O": {"Vzz_1e21_V_per_m2": -1.05, "asymmetry": 0.38, "Vzz_axis": "at 54° to its shortest bond (to Sm)", "isotope": "17O", "quadrupole_coupling_size_MHz": 0.65, "highest_NQR_line_MHz": 0.19}, "S1": {"Vzz_1e21_V_per_m2": 1.64, "asymmetry": 0.34, "isotope": "33S", "quadrupole_coupling_size_MHz": 2.75, "highest_NQR_line_MHz": 1.4}, "S2": {"Vzz_1e21_V_per_m2": -2.69, "asymmetry": 0.72, "isotope": "33S", "quadrupole_coupling_size_MHz": 4.52, "highest_NQR_line_MHz": 2.45}}}, "structure": {"cell": {"a": 8.442, "b": 7.071, "c": 6.998, "beta": 99.01}, "sites": [["Sm", "4e", 0.079, 0.1389, 0.3173], ["Sm", "4e", 0.362, 0.5549, 0.249], ["O", "4e", 0.117, 0.0875, 0.6493], ["S", "4e", 0.1777, 0.6401, 0.5681], ["S", "4e", 0.4224, 0.2237, 0.4706]], "relaxed_in": "r²SCAN", "starting_structure": "a calculated one from the Materials Project"}, "ground_state": {"method": "r²SCAN", "program": "our DFT code", "energy_above_hull_meV_per_atom": 4, "magnetic_order_without_4f_moments": "none"}, "notes_on_the_results": {"notes": ["In 10²¹ V/m², Vzz comes out as −22.5 (asymmetry 0.41) at Sm1 and −14.4 (asymmetry 0.29) at Sm2. That isn't given as a value, since the 4f electrons are frozen as a round shell, which leaves out their own gradient.", "By Löwdin's projections, O's p orbital along the axis of Vzz holds 1.67 electrons, and the two across it 1.65 each on average. These counts move charge from anions to cations, so they compare only between sites with like neighbours, and to about 0.03 electron. In our tests an imbalance of under 0.2 electron followed the gradient poorly.", "The remaining notes are on the crystal's structure and ground state.", "Learned potentials relaxed some other structures of this formula and put them higher, and DFT didn't calculate them, so one may still be lower."]}, "run_times": {"this_property": ["Our DFT code, r²SCAN single point with electric field gradients (20 atoms, 112 k-points): 9 s on 16 vCPUs (AMD EPYC).", "Our DFT code, r²SCAN single point (20 atoms, 112 k-points): 15 s on 16 vCPUs (AMD EPYC).", "Together these used 6.4 vCPU-minutes."]}}